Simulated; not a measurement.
{"title": "Alkene elimination, on α-cristobalite SiO₂(101) with 4.9 single silanols per nm²: first VO(OiPr)₃ binds at O–H and loses OiPr as iPrOH; and in this step the grafted group's OiPr loses an alkene", "sort": "alkene elimination", "process": "Steps of this sort occur in a precursor's thermal decomposition, as in chemical vapour deposition. These molecules and this surface are one of many combinations that were calculated for comparison, and need not be a working process.", "equation": "O–VO(OiPr)₂* → O–VO(OH)(OiPr)* + MeCH=CH₂", "notation": "A star marks what is bound to the surface. The atoms before a grafted atom count the surface's hydrogens that its ligands have taken, and it may be bonded to more. OiPr is isopropoxo.", "surface": "α-cristobalite SiO₂(101) with 4.9 single silanols per nm², carrying the product of O–H* + VO(OiPr)₃ → O–VO(OiPr)₂* + iPrOH. Its V atom is bonded to one O of the face's own", "molecules": ["VO(OiPr)₃, triisopropoxooxovanadium"], "method": {"slab": "The slab was cut from the bulk crystal, with two sheets of tetrahedra. Its lowest layers are held at the bulk's places, and their cut bonds are capped with H. Its top was annealed with the learned potential PET-MAD-S 1.6, and r²SCAN+rVV10 then chose among several forms. The cell has r²SCAN+rVV10's own lattice constants. For this record DFT relaxed all but the 40 held atoms of the slab's 135 (VSi₃₂C₆H₂₉O₆₇), in a periodic cell of 12.86 by 12.86 Å at 99° (1.63 nm²) that is 25 Å high.", "dft": "Plane-wave PAW DFT in our DFT code, with a cutoff of 540 eV (around which the plane waves fade out), the Γ point alone, Gaussian smearing of 0.01 eV and a dipole correction. Each gas is one molecule in a box, at the same cutoff. Structures were converged on r²SCAN+rVV10's own forces, to 0.03 eV/Å unless a doubt says otherwise, by our optimiser, in which a learned potential only chooses the next point. Each energy is then a single point with a search for lower electronic states, magnetic ones included. The values in HSE06-D3(BJ), rev-vdW-DF2, RPBE and ωB97M-V are such single points on r²SCAN+rVV10's structures, and not those methods' own minima or saddles. RPBE has no dispersion term, so can put a state that dispersion binds, as it does a large adsorbed molecule, far too high.", "search": "Paths were searched with the potential PET-MAD (PET-MAD-S 1.6, learned from r²SCAN without spin), with D3(BJ) added. From 3 choices of reacting atoms it relaxed 224 poses with the bonds half made, tried to climb from 32 of them to saddles, and drove the bonds from 20 other starts, and found 43 paths, repeats included. The choices were of these sorts: through a ring of four atoms; with the hydrogen passed on by an OH bonded to one Si. A second learned potential made 170 further searches for saddles. The path that is given began as the second potential's proposal. 10 of the lowest paths were then tried in DFT. The record gives one that runs downhill from the gas if there is one, and otherwise the lowest, preferring those without side reactions. Each saddle has a negative curvature in DFT, and was followed down on both sides. A lower path, or another reaction altogether, may exist.", "zero_point_terms": "They are harmonic, from the vibrations of 12 atoms at and around the reacting bonds, with all the others held. Each is for r²SCAN+rVV10's own states, and needn't suit a method whose value is between others.", "warnings": "The optimiser's points go through the program's interface for dynamics, which can warn of a trajectory's energy whenever the search jumps to an unrelated structure. A real change of electronic state at a given structure shows against its single point, and is then listed as a doubt."}, "known_errors": ["This sort of step hasn't been checked against measurements. Where 17 of our saddles' energies from the gas were set against experiments, mostly for small molecules on silicon and metals, r²SCAN+rVV10 was off by 0.38 eV on average (70% of their mean size), and too low in 16. On the same structures the error was 0.30 eV (55%) in rev-vdW-DF2, 0.28 eV (51%) in RPBE.", "In 97 random steps of this kind, searched with one potential, a second search with twice the tries found a path more than 0.1 eV lower, or one with no barrier, in 16, where barriers averaged 0.9 eV. Three slower ones hadn't ended, and neither search can find a mechanism that wasn't among its routes.", "On our structures, mostly of non-metals, VASP's single points repeated 133 of r²SCAN+rVV10's barriers to 0.008 eV on average (1% of their mean size), and 159 reaction energies to 0.012 eV (1%). A finer k-mesh moved such values by under 0.01 eV on average (under 1%), and by 0.17 eV at most.", "Energies are electronic ones, extrapolated to no smearing, with no zero-point, thermal or entropy terms and no spin–orbit coupling. They hold for this slab and coverage, and the slab's size wasn't varied for this case."], "reacting_bonds": {"site_and_mechanism": "through a ring of four atoms", "bonds_to_form": ["O117–H120"], "bonds_to_break": ["O117–C115", "C114–H120"]}, "outcome": "One saddle was found on the path.", "values": [{"quantity": "barrier", "definition": "The energy of the saddle less that of the surface before the step. The path itself starts 0.07 eV above the latter, and no barrier between those two was calculated.", "eV": {"r²SCAN+rVV10": 1.81, "HSE06-D3(BJ)": 1.9, "rev-vdW-DF2": 1.73, "RPBE": 1.96, "ωB97M-V": 1.89}, "agreement": "The slab's 4 methods with dispersion span 0.17 eV, or 9% of r²SCAN+rVV10's value.", "zero_point_term_to_add_eV": {"r²SCAN+rVV10": -0.16}}, {"quantity": "reverse barrier", "definition": "The energy of the saddle less that of the path's end.", "eV": {"r²SCAN+rVV10": 1.04, "HSE06-D3(BJ)": 1.15, "rev-vdW-DF2": 1.01, "RPBE": 1.39, "ωB97M-V": 1.13}, "agreement": "The slab's 4 methods with dispersion span 0.14 eV, or 13% of r²SCAN+rVV10's value.", "zero_point_term_to_add_eV": {"r²SCAN+rVV10": -0.06}}, {"quantity": "reaction energy", "definition": "The energy of the products apart less that of the surface before the step. It's negative where the step releases energy. The surface after was relaxed from this path's end, and may not be in its lowest form.", "eV": {"r²SCAN+rVV10": 1.28, "HSE06-D3(BJ)": 1.28, "rev-vdW-DF2": 1.19, "RPBE": 0.59, "ωB97M-V": 1.24}, "agreement": "The slab's 4 methods with dispersion agree on the sign, and span 0.09 eV, or 7% of r²SCAN+rVV10's value. RPBE, without dispersion, has the same sign as r²SCAN+rVV10.", "zero_point_term_to_add_eV": {"r²SCAN+rVV10": -0.15}}, {"quantity": "reaction energy to the lowest product found", "definition": "The same equation's energy, to the lowest product of a separate search over sites and conformers, which a learned potential proposed and DFT relaxed. No path to that product was calculated. This case's series take this value. Its route or site, before it relaxed: through a ring of four atoms. In it O128 is bonded to H130 and V112; H130 is bonded to O128.", "eV": {"r²SCAN+rVV10": 1.03, "HSE06-D3(BJ)": 1.03, "rev-vdW-DF2": 0.95, "RPBE": 0.36, "ωB97M-V": 0.97}, "agreement": "The slab's 4 methods with dispersion agree on the sign, and span 0.08 eV, or 8% of r²SCAN+rVV10's value. RPBE, without dispersion, has the same sign as r²SCAN+rVV10."}, {"quantity": "reaction energy before anything leaves", "definition": "The energy of the path's end less that of the surface before the step.", "eV": {"r²SCAN+rVV10": 0.77, "HSE06-D3(BJ)": 0.75, "rev-vdW-DF2": 0.72, "RPBE": 0.57, "ωB97M-V": 0.76}, "agreement": "The slab's 4 methods with dispersion agree on the sign, and span 0.05 eV, or 6% of r²SCAN+rVV10's value. RPBE, without dispersion, has the same sign as r²SCAN+rVV10.", "zero_point_term_to_add_eV": {"r²SCAN+rVV10": -0.1}}, {"quantity": "desorption energy of what leaves", "definition": "The energy of the products apart less that of the path's end. It includes the surface's relaxation afterwards, and no barrier to it was searched for.", "eV": {"r²SCAN+rVV10": 0.51, "HSE06-D3(BJ)": 0.53, "rev-vdW-DF2": 0.47, "RPBE": 0.02, "ωB97M-V": 0.47}, "agreement": "The slab's 4 methods with dispersion agree on the sign, and span 0.06 eV, or 12% of r²SCAN+rVV10's value.", "zero_point_term_to_add_eV": {"r²SCAN+rVV10": -0.04}}], "rate_constants": {"about": "log₁₀ of rates in s⁻¹ over one saddle at one site, by harmonic transition-state theory. Each takes its method's energies, and r²SCAN+rVV10's quantum vibrations of the atoms that the zero-point terms cover, with those under 50 cm⁻¹ raised to that. The spread is that of the methods with dispersion. It isn't the whole error, since tunnelling, other paths, anharmonic motion and the other atoms' entropy are left out. None is given where a barrier is too low for the theory, or from a molecule that the method binds by under 3kT. They haven't been checked against measurements, and aren't rates of growth or etching.", "tables": [{"of": "From the surface before the step over the saddle.", "rates": [{"celsius": 100, "log10_per_second": {"r²SCAN+rVV10": -9.2, "HSE06-D3(BJ)": -10.5, "rev-vdW-DF2": -8.2, "RPBE": -11.2, "ωB97M-V": -10.3}, "spread_in_decades": 2.3}, {"celsius": 200, "log10_per_second": {"r²SCAN+rVV10": -4.4, "HSE06-D3(BJ)": -5.4, "rev-vdW-DF2": -3.6, "RPBE": -5.9, "ωB97M-V": -5.2}, "spread_in_decades": 1.8}, {"celsius": 300, "log10_per_second": {"r²SCAN+rVV10": -1.2, "HSE06-D3(BJ)": -2.0, "rev-vdW-DF2": -0.5, "RPBE": -2.5, "ωB97M-V": -1.9}, "spread_in_decades": 1.5}, {"celsius": 400, "log10_per_second": {"r²SCAN+rVV10": 1.0, "HSE06-D3(BJ)": 0.3, "rev-vdW-DF2": 1.6, "RPBE": -0.1, "ωB97M-V": 0.4}, "spread_in_decades": 1.3}]}, {"of": "Backwards from the path's end over the saddle. The molecule can desorb instead, so this doesn't rank gases by how readily they react.", "rates": [{"celsius": 100, "log10_per_second": {"r²SCAN+rVV10": -1.3, "HSE06-D3(BJ)": -2.8, "rev-vdW-DF2": -1.0, "RPBE": null, "ωB97M-V": -2.5}, "spread_in_decades": 1.8}, {"celsius": 200, "log10_per_second": {"r²SCAN+rVV10": 1.5, "HSE06-D3(BJ)": 0.3, "rev-vdW-DF2": 1.8, "RPBE": null, "ωB97M-V": 0.6}, "spread_in_decades": 1.5}, {"celsius": 300, "log10_per_second": {"r²SCAN+rVV10": 3.3, "HSE06-D3(BJ)": 2.3, "rev-vdW-DF2": 3.6, "RPBE": null, "ωB97M-V": 2.6}, "spread_in_decades": 1.3}, {"celsius": 400, "log10_per_second": {"r²SCAN+rVV10": 4.6, "HSE06-D3(BJ)": 3.8, "rev-vdW-DF2": 4.8, "RPBE": null, "ωB97M-V": 4.0}, "spread_in_decades": 1.0}]}]}, "states": {"about": "All of these are r²SCAN+rVV10's, unless a key names another method. An atom's number is its place in the cell, and a bonded neighbour is any atom within about 1.3 times the sum of the covalent radii, which at a saddle can be a mere contact. Energies count from the surface before the step, with any arriving gas far away. An imaginary wavenumber is from DFT's curvature along a direction that the optimiser's model gave, so its size is a lower limit. Stiff vibrations are the harmonic ones above 1300 cm⁻¹, of the atoms around the reacting bonds alone. A slab's gap and edges are those of the whole thin slab at its k-points, surface states and underside included, so they aren't the material's own. Where a molecule has no bound empty level, its LUMO is a state of its box. The dipole is the whole cell's, and is positive where its positive end is on top.", "in_order": [{"state": "the surface before the step", "is": "a minimum", "energy_eV": 0.0, "lengths_Å": {"O117–H120": 2.68, "O117–C115": 1.44, "C114–H120": 1.09}, "bonded_neighbours_Å": {"C114": "H118 1.09, H119 1.09, H120 1.09, C115 1.52", "C115": "H121 1.10, O117 1.44, C116 1.51, C114 1.52", "O117": "C115 1.44, V112 1.74", "H120": "C114 1.09"}, "bader_charges_e": {"C114": 0.02, "C115": 0.52, "O117": -1.05, "H120": 0.01}, "gap_eV": {"r²SCAN+rVV10": 4.04, "HSE06-D3(BJ)": 5.24}, "band_edges_from_the_vacuum_eV": {"r²SCAN+rVV10": {"highest_filled": -7.28, "lowest_empty": -3.24}, "HSE06-D3(BJ)": {"highest_filled": -8.05, "lowest_empty": -2.81}}, "dipole_e_Å": 0.4}, {"state": "the path's start", "is": "a minimum", "energy_eV": 0.07, "lengths_Å": {"O117–H120": 2.71, "O117–C115": 1.45, "C114–H120": 1.09}}, {"state": "the saddle", "is": "a saddle", "energy_eV": 1.81, "lengths_Å": {"O117–H120": 1.78, "O117–C115": 2.71, "C114–H120": 1.16}, "angles_deg": {"C115–O117–H120": 42, "C114–H120–O117": 147}, "imaginary_wavenumber_per_cm": 320, "bonded_neighbours_Å": {"C114": "H119 1.09, H118 1.09, H120 1.16, C115 1.41", "C115": "H121 1.09, C114 1.41, C116 1.44", "O117": "V112 1.64", "H120": "C114 1.16"}, "bader_charges_e": {"C114": -0.05, "C115": 0.06, "O117": -0.94, "H120": 0.26}, "gap_eV": {"r²SCAN+rVV10": 2.53, "HSE06-D3(BJ)": 3.65}, "dipole_e_Å": 0.32}, {"state": "the path's end", "is": "a minimum", "energy_eV": 0.77, "lengths_Å": {"O117–H120": 0.99, "O117–C115": 3.14, "C114–H120": 2.12}, "bonded_neighbours_Å": {"C114": "H118 1.08, H119 1.09, C115 1.33", "C115": "H121 1.09, C114 1.33, C116 1.49", "O117": "H120 0.99, V112 1.75", "H120": "O117 0.99"}, "bader_charges_e": {"C114": -0.09, "C115": -0.03, "O117": -1.08, "H120": 0.6}, "gap_eV": {"r²SCAN+rVV10": 3.03, "HSE06-D3(BJ)": 4.02}, "dipole_e_Å": 0.33}, {"state": "the surface after the step", "is": "a minimum", "lengths_Å": {"O117–H120": 0.97}, "stiff_vibrations_per_cm": [3793], "bonded_neighbours_Å": {"O117": "H120 0.97, V112 1.77", "H120": "O117 0.97"}, "bader_charges_e": {"O117": -1.08, "H120": 0.6}, "gap_eV": {"r²SCAN+rVV10": 3.66, "HSE06-D3(BJ)": 5.02}, "band_edges_from_the_vacuum_eV": {"r²SCAN+rVV10": {"highest_filled": -7.66, "lowest_empty": -4.01}, "HSE06-D3(BJ)": {"highest_filled": -8.58, "lowest_empty": -3.56}}, "dipole_e_Å": 0.34}, {"state": "the leaving gas", "is": "a molecule of C₃H₆", "bonded_neighbours_Å": {"C114": "H118 1.08, H119 1.08, C115 1.33", "C115": "H121 1.09, C114 1.33, C116 1.49"}, "bader_charges_e": {"C114": -0.04, "C115": -0.02}, "homo_lumo_gap_eV": {"r²SCAN+rVV10": 6.02, "HSE06-D3(BJ)": 6.6}}]}, "structures": {"about": "Positions in Å of the reacting groups and the atoms that hold them, with the vacuum along +z. The slab is periodic in its plane, so two bonded atoms may be printed a cell apart. The minima and saddles are r²SCAN+rVV10's.", "the path's start": "V112 1.87 10.37 15.31; C114 -1.36 10.39 15.88; C115 -0.73 9.06 15.53; C116 -1.22 7.92 16.40; O117 0.71 9.12 15.65; H118 -1.01 11.19 15.21; H119 -2.44 10.32 15.77; H120 -1.12 10.66 16.91; H121 -0.93 8.82 14.47; H122 -1.03 8.15 17.45; H123 -0.71 6.99 16.14; H124 -2.29 7.80 16.25", "the saddle": "V112 1.99 11.16 15.36; C114 -1.83 10.67 15.93; C115 -1.24 9.58 15.27; C116 -1.30 8.21 15.71; O117 0.94 10.61 16.49; H118 -2.04 11.54 15.31; H119 -2.57 10.45 16.69; H120 -0.82 10.91 16.43; H121 -0.65 9.79 14.38; H122 -1.69 8.08 16.72; H123 -0.37 7.67 15.54; H124 -2.04 7.76 15.02", "the path's end": "V112 1.94 11.18 15.38; C114 -1.49 12.65 16.94; C115 -2.05 11.80 16.09; C116 -2.71 10.52 16.46; O117 0.82 10.63 16.61; H118 -1.03 13.58 16.60; H119 -1.50 12.47 18.01; H120 0.00 11.18 16.67; H121 -2.03 12.03 15.02; H122 -2.68 10.34 17.53; H123 -2.25 9.68 15.94; H124 -3.75 10.52 16.13"}, "run_times": ["search for the lowest product with the learned potential PET-MAD and D3(BJ), 2 runs (135 to 147 atoms): 551 to 597 s each on 16 vCPUs (AMD EPYC, Intel Xeon).", "first guesses at the step's saddles with the learned potential PET-MAD and D3(BJ), 2 runs (135 to 147 atoms): 454 to 658 s each on 16 vCPUs (AMD EPYC, Intel Xeon).", "relaxations with a learned potential, and not DFT, 2 runs (126 to 135 atoms): 11 to 53 s each on one shared H100.", "checks of the proposed structures with the learned potential PET-MAD and D3(BJ), 3 runs (135 to 147 atoms): 75 to 248 s each on 8 vCPUs (AMD EPYC, Intel Xeon).", "r²SCAN+rVV10 relaxation in our DFT code, with the learned potential PET-MAD choosing the steps, 11 runs (112 to 135 atoms): 32 to 211 s each on 16 vCPUs (AMD EPYC, Intel Xeon).", "r²SCAN+rVV10 single point in our DFT code, with a search for lower electronic states, 14 runs (112 to 135 atoms): 43 to 218 s each on 16 vCPUs (AMD EPYC, AMD EPYC 9755, AMD EPYC 9R45, Intel Xeon).", "r²SCAN+rVV10 relaxation of a molecule in our DFT code, with the learned potential PET-MAD choosing the steps (35 atoms): 56 s on 16 vCPUs (Intel Xeon).", "r²SCAN+rVV10 single point of a molecule in our DFT code, with a search for lower electronic states (35 atoms): 51 s on 16 vCPUs (AMD EPYC).", "search for the step's paths with the learned potential PET-MAD and D3(BJ) (135 atoms): 6,079 s on 16 vCPUs (AMD EPYC).", "searches for saddles and their ends with a learned potential, and not DFT, 3 runs (135 atoms): 23 to 98 s each on one shared H100.", "turning groups about their bonds, with no energies: 3 s on 4 vCPUs (AMD EPYC).", "r²SCAN+rVV10 search for saddles and their ends in our DFT code, with the learned potential PET-MAD choosing the steps (135 atoms): 2,104 s on 16 vCPUs (AMD EPYC).", "r²SCAN+rVV10 relaxation of a molecule in our DFT code, with the learned potential PET-MAD choosing the steps (9 atoms): 39 s on 8 vCPUs (Intel Xeon).", "r²SCAN+rVV10 single point of a molecule in our DFT code, with a search for lower electronic states (9 atoms): 47 s on 8 vCPUs (AMD EPYC).", "rev-vdW-DF2 single point in our DFT code, with a search for lower electronic states, 2 runs (126 to 135 atoms): 42 to 57 s each on 16 vCPUs (AMD EPYC, Intel Xeon).", "RPBE single point in our DFT code, with a search for lower electronic states, 2 runs (126 to 135 atoms): 41 to 118 s each on 16 vCPUs (AMD EPYC 9755, Intel Xeon).", "HSE06-D3(BJ) single point in our DFT code, with a search for lower electronic states, 2 runs (126 to 135 atoms): 16 s each on one H100.", "ωB97M-V single point in our DFT code, with a search for lower electronic states, 2 runs (126 to 135 atoms): 39 to 43 s each on one H100.", "rev-vdW-DF2 single point of a molecule in our DFT code, with a search for lower electronic states (9 atoms): 14 s on 8 vCPUs (AMD EPYC).", "RPBE single point of a molecule in our DFT code, with a search for lower electronic states (9 atoms): 21 s on 8 vCPUs (Intel Xeon).", "HSE06-D3(BJ) single point of a molecule in our DFT code, with a search for lower electronic states (9 atoms): 44 s on 8 vCPUs (Intel Xeon).", "ωB97M-V single point of a molecule in our DFT code, with a search for lower electronic states (9 atoms): 187 s on 8 vCPUs (Intel Xeon).", "rev-vdW-DF2 single points on 3 structures in our DFT code, with a search for lower electronic states (135 atoms): 231 s on 16 vCPUs (AMD EPYC 9755).", "RPBE single points on 3 structures in our DFT code, with a search for lower electronic states (135 atoms): 75 s on 16 vCPUs (AMD EPYC).", "HSE06-D3(BJ) single points on 3 structures in our DFT code, with a search for lower electronic states (135 atoms): 43 s on one H100.", "ωB97M-V single points on 3 structures in our DFT code, with a search for lower electronic states (135 atoms): 94 s on one H100.", "r²SCAN+rVV10 force constants by finite differences in our DFT code, 4 runs (126 to 135 atoms): 299 to 1,143 s each on 16 vCPUs (AMD EPYC, AMD EPYC 9755, Intel Xeon 6975P-C).", "r²SCAN+rVV10 force constants by finite differences in our DFT code (9 atoms): 141 s on 8 vCPUs (AMD EPYC)."]}